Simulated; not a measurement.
{"material": "amorphous Mg₀.₇Be₀.₃O₁ on 4H-SiC", "family": "amorphous insulators on GaN and silicon carbide", "design": {"channel": "4H-SiC", "host": "Mg", "guest": "Be", "share": 0.3, "nitrogen": 0}, "what": "one periodic stack of amorphous Mg₀.₇Be₀.₃O₁ and 4H-SiC(0001), with two interfaces", "formula": "Be19Mg45C120H24O76Si120", "method": "Quenched from the melt with the learned potential PET-MAD, and partly relaxed in r²SCAN with the channel's inner planes held. The barriers use this stack's line-up, HSE06 edges for the channel, and dielectric-dependent PBE0 edges for the vibrating glass. The channel is two mirrored halves, whose backs are capped with hydrogen and face each other across a gap.", "check_against_measurements": {"summary": "Barriers for holes were compared with 18 photoemission values from three groups, mostly of simple oxides on GaN. A change of insulator within one group's values was 0.63 eV off, against 1.03 eV for predicting no change, but among the metal oxides alone it was hardly better than predicting no change. Barriers for electrons failed the same check (1.6 eV off, no better than no change), and oxynitrides, the interface's own dipole and the other properties are unchecked.", "properties": {"barrier for holes": {"bar": "missed, with an error in a change of 0.63 eV, where 0.5 was allowed and predicting no change gives 1.03", "least_change_taken_as_resolved": "0.65 eV"}}, "failed": {"barrier for electrons": "an error in a change of 1.63 eV, against a bar of 0.50 and 1.60 for predicting no change"}}, "known_limit": "Against 12 measured cases on GaN and SiC, ten of this method's conduction edges were within about 0.8 eV, as often high as low. MgO's was about 3 eV too low, and that of an oxide of Al and Ti 1.5 eV too high. So a change in the barrier for electrons between insulators was no better than predicting none.", "caveats": ["By our own rule, a cell is partly crystallised if its cations' strongest Bragg peak is over half a perfect crystal's. Glassy ones have 0.15 to 0.4 of it, and some lie between.", "The hybrid's gaps of these glasses can miss those of real films by about 2 eV either way. Silica's is 9.9 eV against a measured 8.9 (Afanas'ev and Stesmans, 2000), and MgO's barriers on GaN are 2.3 eV for holes and 0.1 for electrons, against a measured 1.2 and 2.8 (Supardan and colleagues, 2019)."], "why_null": "On GaN, this method put the conduction edge about 3 eV too low for MgO, and 1.5 eV too high for an oxide of Al and Ti, so it gives no barrier for electrons for insulators like those.", "quench_ps": 13.8, "partly_crystallised": false, "strongest_bragg_peak_of_the_cations": 0.26, "barriers_ev": {"electrons": null, "holes": 2.363}, "r2scan_gap_at_one_k_point_ev": 2.028, "largest_force_left_ev_angstrom": 0.084, "structure_from_learned_potential": {"lattice_angstrom": [[9.228, 5.328, 0.0], [-9.228, 5.328, 0.0], [0.0, 0.0, 44.794]], "sites_fractional": [["Si", 0.0035, 0.5033, 0.6117], ["Si", 0.163, 0.8332, 0.6128], ["Si", 0.9996, 0.0016, 0.6129], ["Si", 0.1671, 0.3338, 0.6129], ["Si", 0.3322, 0.6685, 0.6124], ["Si", 0.328, 0.1603, 0.6132], ["Si", 0.4994, 0.5008, 0.6124], ["Si", 0.6642, 0.8371, 0.6109], ["Si", 0.4975, 0.0029, 0.6115], ["Si", 0.6652, 0.3356, 0.6125], ["Si", 0.8308, 0.6681, 0.6123], ["Si", 0.8317, 0.1692, 0.6115], ["C", 0.1673, 0.6693, 0.5978], ["C", 0.3299, 0.9985, 0.5978], ["C", 0.1659, 0.1669, 0.5987], ["C", 0.333, 0.5012, 0.5986], ["C", 0.4977, 0.8355, 0.5977], ["C", 0.4965, 0.3315, 0.599], ["C", 0.6649, 0.6682, 0.5981], ["C", 0.8335, 0.0024, 0.5981], ["C", 0.6653, 0.1694, 0.5979], ["C", 0.8331, 0.5016, 0.5986], ["C", 0.9972, 0.8341, 0.5983], ["C", 0.0008, 0.3346, 0.5982], ["Si", 0.167, 0.6674, 0.5557], ["Si", 0.3325, 0.9997, 0.5557], ["Si", 0.1666, 0.1667, 0.556], ["Si", 0.3331, 0.5001, 0.556], ["Si", 0.4992, 0.8336, 0.5555], ["Si", 0.499, 0.3326, 0.5561], ["Si", 0.6664, 0.6668, 0.5557], ["Si", 0.8337, 0.0005, 0.5557], ["Si", 0.6664, 0.1673, 0.5556], ["Si", 0.8333, 0.5003, 0.5559], ["Si", 0.9995, 0.8335, 0.5559], ["Si", 0.0004, 0.3335, 0.5558], ["C", 0.1667, 0.5, 0.5416], ["C", 0.3333, 0.8333, 0.5416], ["C", 0.1667, 1.0, 0.5416], ["C", 0.3333, 0.3333, 0.5416], ["C", 0.5, 0.6667, 0.5416], ["C", 0.5, 0.1667, 0.5416], ["C", 0.6667, 0.5, 0.5416], ["C", 0.8333, 0.8333, 0.5416], ["C", 0.6667, 1.0, 0.5416], ["C", 0.8333, 0.3333, 0.5416], ["C", 0.0, 0.6667, 0.5416], ["C", 0.0, 0.1667, 0.5416], ["Si", 0.1667, 0.5, 0.4994], ["Si", 0.3333, 0.8333, 0.4994], ["Si", 0.1667, 1.0, 0.4994], ["Si", 0.3333, 0.3333, 0.4994], ["Si", 0.5, 0.6667, 0.4994], ["Si", 0.5, 0.1667, 0.4994], ["Si", 0.6667, 0.5, 0.4994], ["Si", 0.8333, 0.8333, 0.4994], ["Si", 0.6667, 1.0, 0.4994], ["Si", 0.8333, 0.3333, 0.4994], ["Si", 0.0, 0.6667, 0.4994], ["Si", 0.0, 0.1667, 0.4994], ["C", 0.1667, 0.6667, 0.4853], ["C", 0.3333, 0.0, 0.4853], ["C", 0.1667, 0.1667, 0.4853], ["C", 0.3333, 0.5, 0.4853], ["C", 0.5, 0.8333, 0.4853], ["C", 0.5, 0.3333, 0.4853], ["C", 0.6667, 0.6667, 0.4853], ["C", 0.8333, 0.0, 0.4853], ["C", 0.6667, 0.1667, 0.4853], ["C", 0.8333, 0.5, 0.4853], ["C", 0.0, 0.8333, 0.4853], ["C", 0.0, 0.3333, 0.4853], ["Si", 0.1667, 0.6667, 0.4431], ["Si", 0.3333, 0.0, 0.4431], ["Si", 0.1667, 0.1667, 0.4431], ["Si", 0.3333, 0.5, 0.4431], ["Si", 0.5, 0.8333, 0.4431], ["Si", 0.5, 0.3333, 0.4431], ["Si", 0.6667, 0.6667, 0.4431], ["Si", 0.8333, 0.0, 0.4431], ["Si", 0.6667, 0.1667, 0.4431], ["Si", 0.8333, 0.5, 0.4431], ["Si", 0.0, 0.8333, 0.4431], ["Si", 0.0, 0.3333, 0.4431], ["C", 1.0, 0.5, 0.4292], ["C", 0.1667, 0.8333, 0.4292], ["C", 0.0, 0.0, 0.4292], ["C", 0.1667, 0.3333, 0.4292], ["C", 0.3333, 0.6667, 0.4292], ["C", 0.3333, 0.1667, 0.4292], ["C", 0.5, 0.5, 0.4292], ["C", 0.6667, 0.8333, 0.4292], ["C", 0.5, 1.0, 0.4292], ["C", 0.6667, 0.3333, 0.4292], ["C", 0.8333, 0.6667, 0.4292], ["C", 0.8333, 0.1667, 0.4292], ["Si", 1.0, 0.5, 0.3869], ["Si", 0.1667, 0.8333, 0.3869], ["Si", 0.0, 0.0, 0.3869], ["Si", 0.1667, 0.3333, 0.3869], ["Si", 0.3333, 0.6667, 0.3869], ["Si", 0.3333, 0.1667, 0.3869], ["Si", 0.5, 0.5, 0.3869], ["Si", 0.6667, 0.8333, 0.3869], ["Si", 0.5, 1.0, 0.3869], ["Si", 0.6667, 0.3333, 0.3869], ["Si", 0.8333, 0.6667, 0.3869], ["Si", 0.8333, 0.1667, 0.3869], ["C", 0.1667, 0.6667, 0.3729], ["C", 0.3333, 0.0, 0.3729], ["C", 0.1667, 0.1667, 0.3729], ["C", 0.3333, 0.5, 0.3729], ["C", 0.5, 0.8333, 0.3729], ["C", 0.5, 0.3333, 0.3729], ["C", 0.6667, 0.6667, 0.3729], ["C", 0.8333, 0.0, 0.3729], ["C", 0.6667, 0.1667, 0.3729], ["C", 0.8333, 0.5, 0.3729], ["C", 0.0, 0.8333, 0.3729], ["C", 0.0, 0.3333, 0.3729], ["H", 0.1667, 0.6667, 0.349], ["H", 0.3333, 0.0, 0.349], ["H", 0.1667, 0.1667, 0.349], ["H", 0.3333, 0.5, 0.349], ["H", 0.5, 0.8333, 0.349], ["H", 0.5, 0.3333, 0.349], ["H", 0.6667, 0.6667, 0.349], ["H", 0.8333, 0.0, 0.349], ["H", 0.6667, 0.1667, 0.349], ["H", 0.8333, 0.5, 0.349], ["H", 0.0, 0.8333, 0.349], ["H", 0.0, 0.3333, 0.349], ["Si", 0.0108, 0.5056, 0.0017], ["Si", 0.1691, 0.8351, 0.0004], ["Si", 0.9985, 0.0009, 0.9995], ["Si", 0.1684, 0.3315, 0.999], ["Si", 0.3376, 0.669, 0.0019], ["Si", 0.3309, 0.167, 0.9992], ["Si", 0.5002, 0.5003, 0.0007], ["Si", 0.6678, 0.8329, 0.0013], ["Si", 0.5, 0.003, 0.0006], ["Si", 0.6678, 0.3382, 0.001], ["Si", 0.8292, 0.6679, 0.9997], ["Si", 0.8308, 0.1698, 0.9988], ["C", 0.1726, 0.6717, 0.0155], ["C", 0.3338, 0.0022, 0.0138], ["C", 0.1661, 0.1662, 0.0139], ["C", 0.3332, 0.4994, 0.014], ["C", 0.5026, 0.8368, 0.0142], ["C", 0.4987, 0.3335, 0.014], ["C", 0.6655, 0.6662, 0.015], ["C", 0.8323, 0.0027, 0.0135], ["C", 0.6662, 0.1692, 0.0137], ["C", 0.8387, 0.5042, 0.0133], ["C", 0.9996, 0.8331, 0.013], ["C", 0.0011, 0.333, 0.0131], ["Si", 0.1677, 0.6677, 0.0571], ["Si", 0.3333, 0.0006, 0.0563], ["Si", 0.1666, 0.1666, 0.0561], ["Si", 0.333, 0.4994, 0.0564], ["Si", 0.5005, 0.8341, 0.0566], ["Si", 0.4993, 0.3331, 0.0563], ["Si", 0.6666, 0.6665, 0.0568], ["Si", 0.8334, 0.0009, 0.056], ["Si", 0.6666, 0.1669, 0.0563], ["Si", 0.8345, 0.5011, 0.0561], ["Si", 0.9998, 0.8333, 0.0559], ["Si", 0.0001, 0.3326, 0.056], ["C", 0.1667, 0.5, 0.0701], ["C", 0.3333, 0.8333, 0.0701], ["C", 0.1667, 1.0, 0.0701], ["C", 0.3333, 0.3333, 0.0701], ["C", 0.5, 0.6667, 0.0701], ["C", 0.5, 0.1667, 0.0701], ["C", 0.6667, 0.5, 0.0701], ["C", 0.8333, 0.8333, 0.0701], ["C", 0.6667, 1.0, 0.0701], ["C", 0.8333, 0.3333, 0.0701], ["C", 0.0, 0.6667, 0.0701], ["C", 0.0, 0.1667, 0.0701], ["Si", 0.1667, 0.5, 0.1124], ["Si", 0.3333, 0.8333, 0.1124], ["Si", 0.1667, 1.0, 0.1124], ["Si", 0.3333, 0.3333, 0.1124], ["Si", 0.5, 0.6667, 0.1124], ["Si", 0.5, 0.1667, 0.1124], ["Si", 0.6667, 0.5, 0.1124], ["Si", 0.8333, 0.8333, 0.1124], ["Si", 0.6667, 1.0, 0.1124], ["Si", 0.8333, 0.3333, 0.1124], ["Si", 0.0, 0.6667, 0.1124], ["Si", 0.0, 0.1667, 0.1124], ["C", 0.1667, 0.6667, 0.1265], ["C", 0.3333, 0.0, 0.1265], ["C", 0.1667, 0.1667, 0.1265], ["C", 0.3333, 0.5, 0.1265], ["C", 0.5, 0.8333, 0.1265], ["C", 0.5, 0.3333, 0.1265], ["C", 0.6667, 0.6667, 0.1265], ["C", 0.8333, 0.0, 0.1265], ["C", 0.6667, 0.1667, 0.1265], ["C", 0.8333, 0.5, 0.1265], ["C", 0.0, 0.8333, 0.1265], ["C", 0.0, 0.3333, 0.1265], ["Si", 0.1667, 0.6667, 0.1686], ["Si", 0.3333, 0.0, 0.1686], ["Si", 0.1667, 0.1667, 0.1686], ["Si", 0.3333, 0.5, 0.1686], ["Si", 0.5, 0.8333, 0.1686], ["Si", 0.5, 0.3333, 0.1686], ["Si", 0.6667, 0.6667, 0.1686], ["Si", 0.8333, 0.0, 0.1686], ["Si", 0.6667, 0.1667, 0.1686], ["Si", 0.8333, 0.5, 0.1686], ["Si", 0.0, 0.8333, 0.1686], ["Si", 0.0, 0.3333, 0.1686], ["C", 1.0, 0.5, 0.1826], ["C", 0.1667, 0.8333, 0.1826], ["C", 0.0, 0.0, 0.1826], ["C", 0.1667, 0.3333, 0.1826], ["C", 0.3333, 0.6667, 0.1826], ["C", 0.3333, 0.1667, 0.1826], ["C", 0.5, 0.5, 0.1826], ["C", 0.6667, 0.8333, 0.1826], ["C", 0.5, 1.0, 0.1826], ["C", 0.6667, 0.3333, 0.1826], ["C", 0.8333, 0.6667, 0.1826], ["C", 0.8333, 0.1667, 0.1826], ["Si", 1.0, 0.5, 0.2248], ["Si", 0.1667, 0.8333, 0.2248], ["Si", 0.0, 0.0, 0.2248], ["Si", 0.1667, 0.3333, 0.2248], ["Si", 0.3333, 0.6667, 0.2248], ["Si", 0.3333, 0.1667, 0.2248], ["Si", 0.5, 0.5, 0.2248], ["Si", 0.6667, 0.8333, 0.2248], ["Si", 0.5, 1.0, 0.2248], ["Si", 0.6667, 0.3333, 0.2248], ["Si", 0.8333, 0.6667, 0.2248], ["Si", 0.8333, 0.1667, 0.2248], ["C", 0.1667, 0.6667, 0.2389], ["C", 0.3333, 0.0, 0.2389], ["C", 0.1667, 0.1667, 0.2389], ["C", 0.3333, 0.5, 0.2389], ["C", 0.5, 0.8333, 0.2389], ["C", 0.5, 0.3333, 0.2389], ["C", 0.6667, 0.6667, 0.2389], ["C", 0.8333, 0.0, 0.2389], ["C", 0.6667, 0.1667, 0.2389], ["C", 0.8333, 0.5, 0.2389], ["C", 0.0, 0.8333, 0.2389], ["C", 0.0, 0.3333, 0.2389], ["H", 0.1667, 0.6667, 0.2628], ["H", 0.3333, 0.0, 0.2628], ["H", 0.1667, 0.1667, 0.2628], ["H", 0.3333, 0.5, 0.2628], ["H", 0.5, 0.8333, 0.2628], ["H", 0.5, 0.3333, 0.2628], ["H", 0.6667, 0.6667, 0.2628], ["H", 0.8333, 0.0, 0.2628], ["H", 0.6667, 0.1667, 0.2628], ["H", 0.8333, 0.5, 0.2628], ["H", 0.0, 0.8333, 0.2628], ["H", 0.0, 0.3333, 0.2628], ["O", 0.6143, 0.212, 0.919], ["O", 0.4371, 0.0854, 0.8687], ["Be", 0.0978, 0.2905, 0.7707], ["Mg", 0.504, 0.5341, 0.8766], ["Be", 0.1786, 0.0957, 0.7453], ["O", 0.4011, 0.3463, 0.9044], ["O", 0.1654, 0.5077, 0.7016], ["O", 0.4892, 0.1483, 0.6969], ["O", 0.1959, 0.5142, 0.919], ["Mg", 0.6631, 0.6881, 0.6711], ["Mg", 0.4766, 0.3124, 0.6706], ["O", 0.5055, 0.5021, 0.6493], ["Mg", 0.0295, 0.7934, 0.7355], ["O", 0.8901, 0.4841, 0.8088], ["O", 0.2659, 0.4257, 0.7546], ["O", 0.4977, 0.0109, 0.6482], ["O", 0.3327, 0.6696, 0.6493], ["O", 0.8175, 0.1727, 0.9618], ["O", 0.7314, 0.2243, 0.8415], ["O", 0.0063, 0.8226, 0.8421], ["O", 0.6598, 0.844, 0.6476], ["Mg", 0.8428, 0.2097, 0.7267], ["O", 0.3179, 0.1281, 0.7608], ["O", 0.8636, 0.8953, 0.9034], ["O", 0.527, 0.1751, 0.7944], ["Mg", 0.2109, 0.8604, 0.8875], ["Be", 0.1628, 0.4324, 0.7311], ["O", 0.1752, 0.3313, 0.9622], ["O", 0.8519, 0.9206, 0.8048], ["Mg", 0.1417, 0.7786, 0.8238], ["Mg", 0.0578, 0.4941, 0.787], ["Mg", 0.9886, 0.8325, 0.6741], ["Mg", 0.3424, 0.4579, 0.9334], ["O", 0.0633, 0.1281, 0.7629], ["O", 0.5057, 0.6632, 0.6992], ["Mg", 1.0, 0.3371, 0.933], ["Mg", 0.1816, 0.547, 0.876], ["O", 0.0175, 0.3654, 0.7498], ["Be", 0.8296, 0.4024, 0.8388], ["O", 0.6641, 0.3478, 0.965], ["O", 0.665, 0.8162, 0.9644], ["Mg", 0.3351, 0.5048, 0.6749], ["Be", 0.196, 0.5858, 0.9481], ["O", 0.6318, 0.9977, 0.7023], ["Be", 0.4764, 0.9874, 0.7142], ["O", 0.7298, 0.6247, 0.7961], ["O", 0.286, 0.6274, 0.7947], ["Mg", 0.9156, 0.5425, 0.8853], ["Mg", 0.2572, 0.384, 0.8264], ["O", 0.3527, 0.3438, 0.6986], ["Be", 0.3289, 0.9001, 0.9468], ["O", 0.7801, 0.0237, 0.755], ["O", 0.6643, 0.3421, 0.6498], ["Mg", 0.38, 0.712, 0.8332], ["O", 0.0005, 0.0031, 0.6499], ["Mg", 0.5012, 0.0542, 0.8286], ["O", 0.0855, 0.6655, 0.7579], ["Mg", 0.7321, 0.9012, 0.8396], ["O", 0.1795, 0.8294, 0.9635], ["Mg", 0.0423, 0.0187, 0.8292], ["O", 0.3242, 0.1664, 0.9625], ["Be", 0.8971, 0.0008, 0.7733], ["O", 0.5882, 0.6667, 0.9166], ["Mg", 0.0047, 0.338, 0.6728], ["O", 0.1697, 0.3348, 0.6499], ["Mg", 0.726, 0.4191, 0.7795], ["Mg", 0.4906, 0.2916, 0.9379], ["Mg", 0.9684, 0.6454, 0.9433], ["O", 0.9186, 0.0727, 0.8557], ["Mg", 0.2956, 0.7793, 0.7674], ["O", 0.99, 0.0029, 0.9635], ["Be", 0.7417, 0.3362, 0.9369], ["O", 0.808, 0.664, 0.9628], ["Mg", 0.93, 0.2502, 0.8395], ["Be", 0.9995, 0.8751, 0.8998], ["Mg", 0.6415, 0.8203, 0.7289], ["O", 0.0485, 0.5268, 0.9655], ["O", 0.0717, 0.3204, 0.8056], ["Mg", 0.4942, 0.8334, 0.6735], ["Mg", 0.3066, 0.1697, 0.8736], ["O", 0.4292, 0.4703, 0.802], ["Mg", 0.8275, 0.0076, 0.6709], ["O", 0.322, 0.1437, 0.6503], ["O", 0.8801, 0.4425, 0.923], ["Mg", 0.8283, 0.0034, 0.9392], ["O", 0.5294, 0.6611, 0.7617], ["Be", 0.9376, 0.0616, 0.8887], ["O", 0.4897, 0.9955, 0.963], ["Be", 0.3829, 0.016, 0.6727], ["Mg", 0.6347, 0.261, 0.8749], ["Mg", 0.145, 0.1312, 0.9361], ["O", 0.3425, 0.6695, 0.9646], ["O", 0.823, 0.6644, 0.6496], ["O", 0.7419, 0.4675, 0.8611], ["O", 0.828, 0.1707, 0.6482], ["Mg", 0.1779, 0.6906, 0.6758], ["O", 0.646, 0.9792, 0.9168], ["Mg", 0.3988, 0.2722, 0.7936], ["Be", 0.8182, 0.7809, 0.785], ["O", 0.1208, 0.002, 0.7155], ["Be", 0.6149, 0.0811, 0.9357], ["O", 0.3384, 0.533, 0.8581], ["O", 0.0134, 0.5089, 0.6482], ["O", 0.8098, 0.8447, 0.6973], ["Be", 0.7156, 0.7646, 0.8939], ["O", 0.3522, 0.8544, 0.9163], ["O", 0.2487, 0.1941, 0.8334], ["O", 0.5492, 0.901, 0.8435], ["Be", 0.3715, 0.5551, 0.7784], ["O", 0.8971, 0.8476, 0.7562], ["O", 0.3104, 0.9134, 0.8012], ["Mg", 0.988, 0.5119, 0.7239], ["Mg", 0.8025, 0.6502, 0.837], ["O", 0.4512, 0.9716, 0.7505], ["O", 0.9764, 0.1662, 0.6986], ["Be", 0.5733, 0.5555, 0.7804], ["Be", 0.3851, 0.0406, 0.7767], ["O", 0.5096, 0.5089, 0.9635], ["O", 0.1541, 0.8318, 0.6491], ["O", 0.0061, 0.7343, 0.9043], ["Mg", 0.5031, 0.9476, 0.8836], ["Mg", 0.6445, 0.0944, 0.7688], ["O", 0.235, 0.7383, 0.8579], ["O", 0.9874, 0.6684, 0.6991], ["Mg", 0.6729, 0.1802, 0.6747], ["O", 0.7191, 0.2779, 0.7495], ["O", 0.6823, 0.7146, 0.8616], ["O", 0.8482, 0.3514, 0.6956], ["Mg", 0.851, 0.5063, 0.6698], ["Mg", 0.166, 0.1724, 0.6801], ["O", 0.1535, 0.0157, 0.8996], ["Mg", 0.5166, 0.2422, 0.7368], ["Mg", 0.449, 0.494, 0.73], ["O", 0.9826, 0.4337, 0.8617], ["O", 0.5569, 0.4222, 0.7579], ["Mg", 0.5047, 0.7966, 0.9357], ["Be", 0.6526, 0.6603, 0.9501], ["O", 0.9943, 0.1681, 0.9145], ["Mg", 0.9393, 0.0011, 0.724], ["O", 0.3451, 0.8751, 0.6936]]}, "structure_after_r2scan": {"lattice_angstrom": [[9.228, 5.328, 0.0], [-9.228, 5.328, 0.0], [0.0, 0.0, 44.794]], "sites_fractional": [["Si", 0.0035, 0.5016, 0.6114], ["Si", 0.1642, 0.8325, 0.6127], ["Si", 0.9999, 0.0001, 0.6125], ["Si", 0.1669, 0.3325, 0.6124], ["Si", 0.3324, 0.6666, 0.6121], ["Si", 0.328, 0.1608, 0.6125], ["Si", 0.4998, 0.4994, 0.612], ["Si", 0.6646, 0.8352, 0.6107], ["Si", 0.4972, 0.001, 0.6114], ["Si", 0.6651, 0.334, 0.6122], ["Si", 0.8315, 0.6665, 0.612], ["Si", 0.8317, 0.1673, 0.6113], ["C", 0.1675, 0.6681, 0.5977], ["C", 0.3304, 0.9981, 0.5977], ["C", 0.1654, 0.1659, 0.5981], ["C", 0.3332, 0.4999, 0.5983], ["C", 0.4979, 0.8342, 0.5977], ["C", 0.4972, 0.331, 0.5985], ["C", 0.6656, 0.6671, 0.5979], ["C", 0.8334, 0.0008, 0.5978], ["C", 0.6652, 0.1677, 0.5979], ["C", 0.8333, 0.5001, 0.5984], ["C", 0.9981, 0.8329, 0.5982], ["C", 0.0004, 0.3332, 0.5979], ["Si", 0.1671, 0.6672, 0.5558], ["Si", 0.3325, 0.9994, 0.5558], ["Si", 0.1664, 0.1664, 0.5559], ["Si", 0.3332, 0.4999, 0.556], ["Si", 0.4992, 0.8333, 0.5556], ["Si", 0.4992, 0.3325, 0.556], ["Si", 0.6665, 0.6667, 0.5557], ["Si", 0.8337, 0.0002, 0.5557], ["Si", 0.6663, 0.167, 0.5557], ["Si", 0.8333, 0.5, 0.5559], ["Si", 0.9996, 0.8332, 0.556], ["Si", 0.0003, 0.3332, 0.5558], ["C", 0.1667, 0.5, 0.5416], ["C", 0.3333, 0.8333, 0.5416], ["C", 0.1667, 1.0, 0.5416], ["C", 0.3333, 0.3333, 0.5416], ["C", 0.5, 0.6667, 0.5416], ["C", 0.5, 0.1667, 0.5416], ["C", 0.6667, 0.5, 0.5416], ["C", 0.8333, 0.8333, 0.5416], ["C", 0.6667, 1.0, 0.5416], ["C", 0.8333, 0.3333, 0.5416], ["C", 0.0, 0.6667, 0.5416], ["C", 0.0, 0.1667, 0.5416], ["Si", 0.1667, 0.5, 0.4994], ["Si", 0.3333, 0.8333, 0.4994], ["Si", 0.1667, 1.0, 0.4994], ["Si", 0.3333, 0.3333, 0.4994], ["Si", 0.5, 0.6667, 0.4994], ["Si", 0.5, 0.1667, 0.4994], ["Si", 0.6667, 0.5, 0.4994], ["Si", 0.8333, 0.8333, 0.4994], ["Si", 0.6667, 1.0, 0.4994], ["Si", 0.8333, 0.3333, 0.4994], ["Si", 0.0, 0.6667, 0.4994], ["Si", 0.0, 0.1667, 0.4994], ["C", 0.1667, 0.6667, 0.4853], ["C", 0.3333, 0.0, 0.4853], ["C", 0.1667, 0.1667, 0.4853], ["C", 0.3333, 0.5, 0.4853], ["C", 0.5, 0.8333, 0.4853], ["C", 0.5, 0.3333, 0.4853], ["C", 0.6667, 0.6667, 0.4853], ["C", 0.8333, 0.0, 0.4853], ["C", 0.6667, 0.1667, 0.4853], ["C", 0.8333, 0.5, 0.4853], ["C", 0.0, 0.8333, 0.4853], ["C", 0.0, 0.3333, 0.4853], ["Si", 0.1667, 0.6667, 0.4431], ["Si", 0.3333, 0.0, 0.4431], ["Si", 0.1667, 0.1667, 0.4431], ["Si", 0.3333, 0.5, 0.4431], ["Si", 0.5, 0.8333, 0.4431], ["Si", 0.5, 0.3333, 0.4431], ["Si", 0.6667, 0.6667, 0.4431], ["Si", 0.8333, 0.0, 0.4431], ["Si", 0.6667, 0.1667, 0.4431], ["Si", 0.8333, 0.5, 0.4431], ["Si", 0.0, 0.8333, 0.4431], ["Si", 0.0, 0.3333, 0.4431], ["C", 1.0, 0.5, 0.4292], ["C", 0.1667, 0.8333, 0.4292], ["C", 0.0, 0.0, 0.4292], ["C", 0.1667, 0.3333, 0.4292], ["C", 0.3333, 0.6667, 0.4292], ["C", 0.3333, 0.1667, 0.4292], ["C", 0.5, 0.5, 0.4292], ["C", 0.6667, 0.8333, 0.4292], ["C", 0.5, 1.0, 0.4292], ["C", 0.6667, 0.3333, 0.4292], ["C", 0.8333, 0.6667, 0.4292], ["C", 0.8333, 0.1667, 0.4292], ["Si", 1.0, 0.5, 0.3869], ["Si", 0.1667, 0.8333, 0.3869], ["Si", 0.0, 0.0, 0.3869], ["Si", 0.1667, 0.3333, 0.3869], ["Si", 0.3333, 0.6667, 0.3869], ["Si", 0.3333, 0.1667, 0.3869], ["Si", 0.5, 0.5, 0.3869], ["Si", 0.6667, 0.8333, 0.3869], ["Si", 0.5, 1.0, 0.3869], ["Si", 0.6667, 0.3333, 0.3869], ["Si", 0.8333, 0.6667, 0.3869], ["Si", 0.8333, 0.1667, 0.3869], ["C", 0.1667, 0.6667, 0.3729], ["C", 0.3333, 0.0, 0.3729], ["C", 0.1667, 0.1667, 0.3729], ["C", 0.3333, 0.5, 0.3729], ["C", 0.5, 0.8333, 0.3729], ["C", 0.5, 0.3333, 0.3729], ["C", 0.6667, 0.6667, 0.3729], ["C", 0.8333, 0.0, 0.3729], ["C", 0.6667, 0.1667, 0.3729], ["C", 0.8333, 0.5, 0.3729], ["C", 0.0, 0.8333, 0.3729], ["C", 0.0, 0.3333, 0.3729], ["H", 0.1667, 0.6667, 0.349], ["H", 0.3333, 0.0, 0.349], ["H", 0.1667, 0.1667, 0.349], ["H", 0.3333, 0.5, 0.349], ["H", 0.5, 0.8333, 0.349], ["H", 0.5, 0.3333, 0.349], ["H", 0.6667, 0.6667, 0.349], ["H", 0.8333, 0.0, 0.349], ["H", 0.6667, 0.1667, 0.349], ["H", 0.8333, 0.5, 0.349], ["H", 0.0, 0.8333, 0.349], ["H", 0.0, 0.3333, 0.349], ["Si", 0.0107, 0.5037, 0.0011], ["Si", 0.1697, 0.8336, 0.9998], ["Si", 0.9989, 0.9993, 0.9993], ["Si", 0.1677, 0.3297, 0.9987], ["Si", 0.3372, 0.6674, 0.0016], ["Si", 0.3312, 0.1656, 0.9989], ["Si", 0.5, 0.4992, 0.0005], ["Si", 0.6678, 0.8306, 0.001], ["Si", 0.4996, 0.0003, 0.0003], ["Si", 0.6672, 0.3366, 0.0003], ["Si", 0.8294, 0.6662, 0.9993], ["Si", 0.8281, 0.1665, 0.9984], ["C", 0.1719, 0.67, 0.0153], ["C", 0.3339, 0.0009, 0.0136], ["C", 0.1662, 0.1649, 0.0138], ["C", 0.3327, 0.4981, 0.0139], ["C", 0.5027, 0.835, 0.0141], ["C", 0.4989, 0.3325, 0.0138], ["C", 0.6659, 0.6647, 0.015], ["C", 0.8323, 0.0011, 0.0133], ["C", 0.6653, 0.1678, 0.0135], ["C", 0.8384, 0.5022, 0.0129], ["C", 0.9999, 0.8318, 0.0128], ["C", 0.9995, 0.3304, 0.0127], ["Si", 0.1676, 0.6675, 0.0568], ["Si", 0.3332, 0.0003, 0.056], ["Si", 0.1667, 0.1664, 0.0559], ["Si", 0.3329, 0.4991, 0.0562], ["Si", 0.5005, 0.8337, 0.0564], ["Si", 0.4992, 0.3328, 0.056], ["Si", 0.6666, 0.6662, 0.0566], ["Si", 0.8332, 0.0006, 0.0558], ["Si", 0.6663, 0.1666, 0.056], ["Si", 0.8345, 0.5007, 0.0558], ["Si", 1.0, 0.8328, 0.0556], ["Si", 0.9996, 0.332, 0.0557], ["C", 0.1667, 0.5, 0.0701], ["C", 0.3333, 0.8333, 0.0701], ["C", 0.1667, 1.0, 0.0701], ["C", 0.3333, 0.3333, 0.0701], ["C", 0.5, 0.6667, 0.0701], ["C", 0.5, 0.1667, 0.0701], ["C", 0.6667, 0.5, 0.0701], ["C", 0.8333, 0.8333, 0.0701], ["C", 0.6667, 1.0, 0.0701], ["C", 0.8333, 0.3333, 0.0701], ["C", 0.0, 0.6667, 0.0701], ["C", 0.0, 0.1667, 0.0701], ["Si", 0.1667, 0.5, 0.1124], ["Si", 0.3333, 0.8333, 0.1124], ["Si", 0.1667, 1.0, 0.1124], ["Si", 0.3333, 0.3333, 0.1124], ["Si", 0.5, 0.6667, 0.1124], ["Si", 0.5, 0.1667, 0.1124], ["Si", 0.6667, 0.5, 0.1124], ["Si", 0.8333, 0.8333, 0.1124], ["Si", 0.6667, 1.0, 0.1124], ["Si", 0.8333, 0.3333, 0.1124], ["Si", 0.0, 0.6667, 0.1124], ["Si", 0.0, 0.1667, 0.1124], ["C", 0.1667, 0.6667, 0.1265], ["C", 0.3333, 0.0, 0.1265], ["C", 0.1667, 0.1667, 0.1265], ["C", 0.3333, 0.5, 0.1265], ["C", 0.5, 0.8333, 0.1265], ["C", 0.5, 0.3333, 0.1265], ["C", 0.6667, 0.6667, 0.1265], ["C", 0.8333, 0.0, 0.1265], ["C", 0.6667, 0.1667, 0.1265], ["C", 0.8333, 0.5, 0.1265], ["C", 0.0, 0.8333, 0.1265], ["C", 0.0, 0.3333, 0.1265], ["Si", 0.1667, 0.6667, 0.1686], ["Si", 0.3333, 0.0, 0.1686], ["Si", 0.1667, 0.1667, 0.1686], ["Si", 0.3333, 0.5, 0.1686], ["Si", 0.5, 0.8333, 0.1686], ["Si", 0.5, 0.3333, 0.1686], ["Si", 0.6667, 0.6667, 0.1686], ["Si", 0.8333, 0.0, 0.1686], ["Si", 0.6667, 0.1667, 0.1686], ["Si", 0.8333, 0.5, 0.1686], ["Si", 0.0, 0.8333, 0.1686], ["Si", 0.0, 0.3333, 0.1686], ["C", 1.0, 0.5, 0.1826], ["C", 0.1667, 0.8333, 0.1826], ["C", 0.0, 0.0, 0.1826], ["C", 0.1667, 0.3333, 0.1826], ["C", 0.3333, 0.6667, 0.1826], ["C", 0.3333, 0.1667, 0.1826], ["C", 0.5, 0.5, 0.1826], ["C", 0.6667, 0.8333, 0.1826], ["C", 0.5, 1.0, 0.1826], ["C", 0.6667, 0.3333, 0.1826], ["C", 0.8333, 0.6667, 0.1826], ["C", 0.8333, 0.1667, 0.1826], ["Si", 1.0, 0.5, 0.2248], ["Si", 0.1667, 0.8333, 0.2248], ["Si", 0.0, 0.0, 0.2248], ["Si", 0.1667, 0.3333, 0.2248], ["Si", 0.3333, 0.6667, 0.2248], ["Si", 0.3333, 0.1667, 0.2248], ["Si", 0.5, 0.5, 0.2248], ["Si", 0.6667, 0.8333, 0.2248], ["Si", 0.5, 1.0, 0.2248], ["Si", 0.6667, 0.3333, 0.2248], ["Si", 0.8333, 0.6667, 0.2248], ["Si", 0.8333, 0.1667, 0.2248], ["C", 0.1667, 0.6667, 0.2389], ["C", 0.3333, 0.0, 0.2389], ["C", 0.1667, 0.1667, 0.2389], ["C", 0.3333, 0.5, 0.2389], ["C", 0.5, 0.8333, 0.2389], ["C", 0.5, 0.3333, 0.2389], ["C", 0.6667, 0.6667, 0.2389], ["C", 0.8333, 0.0, 0.2389], ["C", 0.6667, 0.1667, 0.2389], ["C", 0.8333, 0.5, 0.2389], ["C", 0.0, 0.8333, 0.2389], ["C", 0.0, 0.3333, 0.2389], ["H", 0.1667, 0.6667, 0.2628], ["H", 0.3333, 0.0, 0.2628], ["H", 0.1667, 0.1667, 0.2628], ["H", 0.3333, 0.5, 0.2628], ["H", 0.5, 0.8333, 0.2628], ["H", 0.5, 0.3333, 0.2628], ["H", 0.6667, 0.6667, 0.2628], ["H", 0.8333, 0.0, 0.2628], ["H", 0.6667, 0.1667, 0.2628], ["H", 0.8333, 0.5, 0.2628], ["H", 0.0, 0.8333, 0.2628], ["H", 0.0, 0.3333, 0.2628], ["O", 0.6226, 0.2038, 0.9187], ["O", 0.4421, 0.0812, 0.8687], ["Be", 0.1005, 0.2818, 0.7701], ["Mg", 0.5069, 0.5294, 0.8769], ["Be", 0.1823, 0.0864, 0.7446], ["O", 0.4052, 0.3393, 0.9041], ["O", 0.1664, 0.501, 0.7012], ["O", 0.4899, 0.1416, 0.6967], ["O", 0.2002, 0.5088, 0.9187], ["Mg", 0.6655, 0.6836, 0.6708], ["Mg", 0.4771, 0.3081, 0.6704], ["O", 0.5059, 0.4999, 0.6488], ["Mg", 0.0316, 0.7856, 0.7353], ["O", 0.895, 0.4757, 0.8084], ["O", 0.2679, 0.4188, 0.754], ["O", 0.4971, 0.0064, 0.6482], ["O", 0.3339, 0.6665, 0.649], ["O", 0.8074, 0.1631, 0.9609], ["O", 0.7349, 0.2155, 0.8407], ["O", 0.0083, 0.8146, 0.8406], ["O", 0.6613, 0.8399, 0.6473], ["Mg", 0.8432, 0.2021, 0.7261], ["O", 0.3207, 0.1165, 0.7603], ["O", 0.8689, 0.8885, 0.9031], ["O", 0.5284, 0.1664, 0.7944], ["Mg", 0.2159, 0.8532, 0.8869], ["Be", 0.164, 0.4238, 0.7305], ["O", 0.1738, 0.3284, 0.962], ["O", 0.8511, 0.9123, 0.8045], ["Mg", 0.1419, 0.7677, 0.8229], ["Mg", 0.0616, 0.485, 0.7866], ["Mg", 0.9918, 0.8304, 0.674], ["Mg", 0.3441, 0.4483, 0.9336], ["O", 0.0674, 0.1196, 0.7623], ["O", 0.5082, 0.6593, 0.6989], ["Mg", 0.0028, 0.3324, 0.9319], ["Mg", 0.1846, 0.5379, 0.8757], ["O", 0.0194, 0.3566, 0.7492], ["Be", 0.8351, 0.3944, 0.8384], ["O", 0.6632, 0.3444, 0.9641], ["O", 0.6667, 0.813, 0.9642], ["Mg", 0.3363, 0.5006, 0.6743], ["Be", 0.198, 0.5789, 0.9479], ["O", 0.6367, 0.9943, 0.7017], ["Be", 0.4828, 0.9781, 0.7148], ["O", 0.732, 0.6147, 0.7957], ["O", 0.2907, 0.6185, 0.7946], ["Mg", 0.9217, 0.5363, 0.8846], ["Mg", 0.2606, 0.376, 0.8261], ["O", 0.3522, 0.3397, 0.6979], ["Be", 0.3327, 0.892, 0.9466], ["O", 0.7845, 0.0159, 0.7543], ["O", 0.6643, 0.3383, 0.6495], ["Mg", 0.3814, 0.7056, 0.8334], ["O", 0.0002, 0.9998, 0.6494], ["Mg", 0.5027, 0.0458, 0.8288], ["O", 0.0907, 0.6584, 0.7575], ["Mg", 0.7338, 0.8938, 0.8397], ["O", 0.1816, 0.8277, 0.9629], ["Mg", 0.0436, 0.01, 0.8287], ["O", 0.3249, 0.1651, 0.9621], ["Be", 0.8999, 0.991, 0.7728], ["O", 0.5941, 0.662, 0.9163], ["Mg", 0.0052, 0.3339, 0.6723], ["O", 0.1696, 0.3326, 0.6492], ["Mg", 0.729, 0.4105, 0.7797], ["Mg", 0.4906, 0.2748, 0.9365], ["Mg", 0.9691, 0.6409, 0.9429], ["O", 0.9221, 0.0642, 0.8556], ["Mg", 0.3004, 0.7701, 0.7671], ["O", 0.9915, 0.0003, 0.9634], ["Be", 0.7446, 0.3314, 0.9367], ["O", 0.8088, 0.6606, 0.9624], ["Mg", 0.9328, 0.2404, 0.8391], ["Be", 0.0048, 0.8687, 0.8996], ["Mg", 0.6467, 0.8124, 0.7289], ["O", 0.0499, 0.5235, 0.9649], ["O", 0.0747, 0.3107, 0.805], ["Mg", 0.497, 0.8267, 0.6733], ["Mg", 0.3099, 0.1633, 0.8732], ["O", 0.431, 0.4578, 0.8012], ["Mg", 0.8281, 0.0036, 0.6708], ["O", 0.3203, 0.1486, 0.6492], ["O", 0.8823, 0.4372, 0.9224], ["Mg", 0.8313, 0.9944, 0.9389], ["O", 0.5326, 0.6516, 0.7614], ["Be", 0.941, 0.0538, 0.8886], ["O", 0.492, 0.9912, 0.9628], ["Be", 0.3876, 0.0057, 0.6739], ["Mg", 0.6423, 0.2553, 0.8746], ["Mg", 0.1464, 0.1242, 0.936], ["O", 0.3431, 0.6695, 0.9644], ["O", 0.8256, 0.6622, 0.6493], ["O", 0.7479, 0.4601, 0.8604], ["O", 0.8285, 0.1673, 0.6479], ["Mg", 0.1789, 0.6854, 0.6754], ["O", 0.6528, 0.9731, 0.917], ["Mg", 0.3969, 0.2587, 0.7937], ["Be", 0.8189, 0.7718, 0.7849], ["O", 0.123, 0.9935, 0.7149], ["Be", 0.6342, 0.0808, 0.9376], ["O", 0.342, 0.5256, 0.8577], ["O", 0.0132, 0.5056, 0.6479], ["O", 0.8127, 0.8404, 0.6971], ["Be", 0.7211, 0.7577, 0.8936], ["O", 0.3561, 0.8474, 0.9159], ["O", 0.2504, 0.1846, 0.8328], ["O", 0.5508, 0.8935, 0.8443], ["Be", 0.3748, 0.5457, 0.7783], ["O", 0.8986, 0.8389, 0.7561], ["O", 0.314, 0.9031, 0.8009], ["Mg", 0.991, 0.5054, 0.7237], ["Mg", 0.8057, 0.6426, 0.8365], ["O", 0.4587, 0.9634, 0.7507], ["O", 0.9786, 0.1615, 0.6981], ["Be", 0.5761, 0.5447, 0.7797], ["Be", 0.3893, 0.031, 0.7768], ["O", 0.5094, 0.5098, 0.9636], ["O", 0.1575, 0.8302, 0.6491], ["O", 0.0106, 0.7278, 0.9036], ["Mg", 0.5138, 0.9499, 0.8846], ["Mg", 0.6517, 0.0869, 0.7697], ["O", 0.2316, 0.7262, 0.8573], ["O", 0.9899, 0.6631, 0.6988], ["Mg", 0.6736, 0.1764, 0.6741], ["O", 0.7217, 0.268, 0.7498], ["O", 0.6864, 0.7071, 0.8614], ["O", 0.8484, 0.3463, 0.6955], ["Mg", 0.8521, 0.5027, 0.6698], ["Mg", 0.1677, 0.1697, 0.6784], ["O", 0.1574, 0.0096, 0.8992], ["Mg", 0.5208, 0.2317, 0.737], ["Mg", 0.4507, 0.4867, 0.7295], ["O", 0.9857, 0.4225, 0.8616], ["O", 0.5622, 0.4151, 0.7567], ["Mg", 0.5074, 0.7913, 0.9356], ["Be", 0.6534, 0.6561, 0.9502], ["O", 0.9974, 0.162, 0.9141], ["Mg", 0.9439, 0.9973, 0.7236], ["O", 0.3498, 0.8667, 0.6942]]}, "definitions": "The barrier for holes is the channel's valence edge less the insulator's, and that for electrons is the insulator's conduction edge less the channel's. By our own rule, the glass's valence edge passes over one filled level for every 20 anions, which in oxides usually puts it 0.2 to 0.7 eV under the highest, and with nitrogen can put it further. Its conduction edge passes over up to as many empty levels that are spread over fewer than ten atoms.", "run_times": ["r²SCAN and HSE06 on the channel's crystal (8 atoms): 8 s on 16 vCPUs (Intel Xeon).", "melt, quench and vibrations of the glass with PET-MAD, 6 runs (140 atoms): 1,816 to 5,240 s each on 4 vCPUs (AMD EPYC, Intel Xeon).", "r²SCAN relaxation of the glass in the DFT code, 6 runs (140 atoms): 173 to 536 s each on 16 vCPUs (AMD EPYC, Intel Xeon).", "levels of the glass in the DFT code, once with HSE06 and twice with dielectric-dependent PBE0, 6 runs (140 atoms): 288 to 560 s each on 16 vCPUs (AMD EPYC, Intel Xeon).", "melt and quench of the insulator on the channel with PET-MAD, 10 runs (308 atoms): 666 to 1,912 s each on 16 vCPUs (AMD EPYC, Intel Xeon).", "r²SCAN relaxation of the stack in the DFT code, 10 runs (404 atoms): 232 to 418 s each on 16 vCPUs (Intel Xeon)."]}